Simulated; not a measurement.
{"property": "hyperfine couplings of a paramagnetic defect, as ESR and ENDOR would see them", "host": "rock-salt MgO", "formula": "MgO", "defect": "B on a site of Mg next to a vacancy of O", "symbol": "B_Mg–v_O", "charge": 2, "spin_S": "1/2", "method": "Every coupling is calculated by DFT, and not measured, in the plane-wave PAW program VASP 6.6.1 (a patched build), with the tensors as in Szász, Hornos, Marsman and Gali (Phys. Rev. B 88, 075202). Each is under its method's name: the screened hybrid HSE06; DD-PBE0, an unscreened hybrid with a share of 1/ε∞ = 0.333 of exact exchange (with ε∞ from r²SCAN in our DFT code); the meta-GGA r²SCAN; or the GGA PBEsol. With less exact exchange a trapped carrier tends to spread further. The cell has 160 sites, on r²SCAN's lattice from our DFT code, with the Γ point alone, a cutoff of 405 eV and the PAW files B, Mg_pv and O. The starting structure and the spin came from an earlier search over sites, shapes and spins, in r²SCAN and HSE06 in our DFT code. HSE06 relaxed it at that spin, aiming at forces under 0.05 eV/Å. Each method was then made self-consistent at that one structure and spin, from HSE06's orbitals. The contact term includes VASP's perturbative term for the core's polarisation at B and O, which VASP finds with a GGA's potential in every method. It leaves out the frozen core's polarisation at Mg. The calculation is scalar-relativistic, with no spin–orbit coupling, and so has no g shift and no orbital term. It has no vibrations either. Nuclear spins, moments and abundances are from EasySpin's table, after Stone (IAEA INDC(NDS)-0658 and 0650).", "lab_check": "For nuclei other than transition-metal guests' own, the method passed its check against 73 measured couplings of 45 centres: HSE06's median error in a coupling's size was 7%, with 65 within 30%. DD-PBE0's was 7%, r²SCAN's 10% and PBEsol's 19%. HSE06's median error in 16 measured quadrupole couplings' sizes was 8%, and 58 of 71 centres had the point group of their source's model. Signs weren't checked, and many of the measured values were read from abstracts or from others' tables. Another 8 measured centres have no finished calculation.", "known_error": "In tests in HSE06 on a few centres, the largest coupling of the atom with the most spin changed by up to 7% in a cell twice as large (5 centres, in SiC, AlN, Si₃N₄ and HfO₂), by up to 3% with a higher cutoff and finer grids (9 centres), and by under 1% when relaxed further (10). In the first two of those tests, weaker couplings changed by up to 11% and 6%. All of those were at the Γ point. For five more centres in smaller cells of InGaZnO₄, In₂O₃ and ZnO, three of them at a mean-value point, the higher cutoff and finer grids changed none by over 4%. In narrower gaps the spin reaches further, and the errors are larger: for Se⁺ in Si, in PBEsol, 512 sites on a mesh changed the nearest Si's coupling by about 20%, and a weaker one by over a factor of two. Each PAW file was tested on a few small radicals or free ions, against all-electron X2C in PySCF in the same functional, with the coupling's operator by our own code. Each isotope below has VASP's error in a for the worst test with s-like spin, and for the worst with pure p or d spin, whose a comes from polarisation alone, where there was such a test. Those errors are percentages of the all-electron HSE06 value, and a positive one lies on the side away from zero. With p or d spin, much of r²SCAN's and PBEsol's difference from HSE06 in a is this error in the core's treatment, so b and the atoms' spins compare the functionals more fairly. The field gradients weren't tested in that way. Quadrupole couplings of B, Zn, Ga, Ge and In may be somewhat off. Searching 61 defects again, with three times the random moves, found a lower state at 7 of their 183 stable charges (4%).", "definitions": "Couplings are for H = S·A·I, with the state's whole spin S, and include the sign of the isotope's magnetic moment. The isotropic part a is the contact term. The axial part b is half of the dipolar principal value of largest size, so an axial tensor has a + 2b along its axis and a − b across it. At g = 2, 28.0 MHz splits a line by 1 mT. Vzz is the electric field gradient's principal value of largest size, and η is |Vxx − Vyy|/|Vzz|. In the methods other than HSE06, b and Vzz are from the principal values whose axes lie nearest to HSE06's. An atom's spin is the net spin, in electrons, of all the space that is nearer to it than to any other atom, so a vacancy's is shared among its neighbours. The parts by angular momentum are those within its PAW sphere, which misses much of a diffuse orbital and can take in some of a neighbour's. Places are in Å from the defect's middle. They and the axes are in the Cartesian frame of the primitive cell below. A small v is a vacancy.", "structure_in_HSE06": {"in_words": "One B lies 0.90 Å from a 6-fold site of Mg, with 3 O at 1.40 Å and 3 Mg at 2.44 to 2.45 Å. A 6-fold site of O is empty, 2.72 Å from the B.", "atoms_as_element_x_y_z_spin": ["B 0.26 0.26 1.31 0.02", "O -0.18 -0.18 2.56 0.00", "O 1.50 -0.19 0.83 0.02", "O -0.19 1.50 0.83 0.02", "Mg 1.88 -0.26 -1.35 0.15", "Mg -0.26 1.89 -1.35 0.15", "Mg -2.45 -0.27 -1.26 0.13", "Mg -0.27 -0.27 -3.50 0.16", "Mg -0.27 -2.46 -1.26 0.13", "Mg 1.94 1.95 0.78 0.00", "Mg 1.94 -0.28 3.00 0.00", "Mg -0.28 1.94 3.00 0.00", "O 1.83 1.83 2.88 0.00", "O -2.49 -0.27 0.77 0.01", "O -0.26 -2.50 0.78 0.01", "O -2.31 1.81 -1.28 0.02", "O 1.81 -2.32 -1.28 0.02", "O 1.81 1.82 -1.28 0.02", "O -2.34 -0.26 -3.38 0.02"]}, "spin_on_all_atoms_by_element": {"HSE06": {"B": 0.02, "Mg": 0.73, "O": 0.25}, "DD-PBE0": {"B": 0.02, "Mg": 0.74, "O": 0.24}, "r²SCAN": {"B": 0.02, "Mg": 0.72, "O": 0.26}, "PBEsol": {"B": 0.02, "Mg": 0.72, "O": 0.26}}, "isotopes": {"¹¹B": {"I": "3/2", "γ/2π_MHz/T": 13.663, "Q_barn": 0.04059, "natural_abundance_percent": 80.1, "tests_on_radicals": {"with s-like spin": {"all_electron_a_in_HSE06_MHz": 375, "VASP's_error_percent": {"HSE06": 1, "r²SCAN": 2, "PBEsol": 4}}, "with pure p spin": {"all_electron_a_in_HSE06_MHz": -22.0, "VASP's_error_percent": {"HSE06": 99, "r²SCAN": -81, "PBEsol": 5}}, "VASP's_error_in_b_in_HSE06_percent": 2}}, "¹⁷O": {"I": "5/2", "γ/2π_MHz/T": -5.774, "Q_barn": -0.0256, "natural_abundance_percent": 0.038, "tests_on_radicals": {"with s-like spin": {"all_electron_a_in_HSE06_MHz": -275, "VASP's_error_percent": {"HSE06": 3, "r²SCAN": 15, "PBEsol": 6}}, "with pure p spin": {"all_electron_a_in_HSE06_MHz": -58.8, "VASP's_error_percent": {"HSE06": 5, "r²SCAN": 69, "PBEsol": 19}}, "VASP's_error_in_b_in_HSE06_percent": 2}}, "²⁵Mg": {"I": "5/2", "γ/2π_MHz/T": -2.608, "Q_barn": 0.199, "natural_abundance_percent": 10.0, "tests_on_radicals": {"with s-like spin": {"all_electron_a_in_HSE06_MHz": -177, "VASP's_error_percent": {"HSE06": 0, "r²SCAN": -6, "PBEsol": 0}}, "VASP's_error_in_b_in_HSE06_percent": 1}}}, "about_the_shells": "No symmetry was imposed on the runs. The approximate point group has those of the crystal's operations that keep the nearby atoms within 0.07 Å (0.2 Å in a flexible network, if its bonds match), and the main spins and their couplings within 15%, in HSE06 or on a mesh if one was run. Spins and tensors are averaged over it, since the supercell and its k-point often have less symmetry than the defect. Where they split like nuclei by more than that, the group found is too low. A shell is the nuclei of one element that lie about as far from the defect's middle and whose principal values match within about 5% of the largest, by symmetry or by chance. Its values are their mean, and its place, neighbours and axis are those of one of them. Only the defect's own atoms, those with the most spin and the most strongly coupled are given, and none that lies nearly as close to the defect's image in the next cell. The values are for one frozen structure, whose spin can be gathered on fewer atoms than ESR finds. A real centre that hops or tunnels between like distortions shows their average, and one on another of the host's sites may differ.", "approximate_point_group": "Cs", "shells": [{"nucleus": "¹¹B", "count": 1, "role": "the defect's own", "place_Å": "0.26 0.26 1.31", "from_the_nearest_atom_with_the_most_spin_Å": 4.87, "neighbours": "3 O at 1.40 Å and 3 Mg at 2.44 to 2.45 Å", "spin_on_each_atom": {"HSE06": 0.02, "DD-PBE0": 0.02, "r²SCAN": 0.019, "PBEsol": 0.022}, "spin_in_its_sphere_in_HSE06": {"p": -0.001}, "isotropic_a_MHz": {"HSE06": -1.48, "DD-PBE0": -1.67, "r²SCAN": -1.09, "PBEsol": -0.67}, "core's_part_of_a_in_HSE06_MHz": 0.12, "axial_b_MHz": {"HSE06": 0.7, "DD-PBE0": 0.7, "r²SCAN": 0.67, "PBEsol": 0.73}, "principal_values_in_HSE06_MHz": [-2.24, -2.12, -0.07], "axis_of_b_in_HSE06": "0.16 0.16 0.97", "quadrupole_coupling_eQVzz/h_MHz": {"HSE06": 3.5, "DD-PBE0": 3.59, "r²SCAN": 3.46, "PBEsol": 3.17}, "η_in_HSE06": 0.04}, {"nucleus": "¹⁷O", "count": 2, "place_Å": "-0.26 1.83 -3.40", "from_the_nearest_atom_with_the_most_spin_Å": 2.1, "neighbours": "6 Mg at 2.05 to 2.12 Å", "spin_on_each_atom": {"HSE06": 0.024, "DD-PBE0": 0.024, "r²SCAN": 0.025, "PBEsol": 0.024}, "spin_in_its_sphere_in_HSE06": {"s": 0.002, "p": 0.017}, "isotropic_a_MHz": {"HSE06": -20.7, "DD-PBE0": -20.8, "r²SCAN": -21.7, "PBEsol": -21.1}, "core's_part_of_a_in_HSE06_MHz": 2.52, "axial_b_MHz": {"HSE06": -3.58, "DD-PBE0": -3.61, "r²SCAN": -3.91, "PBEsol": -3.38}, "principal_values_in_HSE06_MHz": [-27.9, -17.1, -17.1], "axis_of_b_in_HSE06": "-0.01 0.72 -0.69", "quadrupole_coupling_eQVzz/h_MHz": {"HSE06": -0.44, "DD-PBE0": -0.43, "r²SCAN": -0.46, "PBEsol": -0.47}, "η_in_HSE06": 0.68}, {"nucleus": "¹⁷O", "count": 2, "place_Å": "-2.34 -0.26 -3.38", "from_the_nearest_atom_with_the_most_spin_Å": 2.08, "neighbours": "6 Mg at 2.08 to 2.13 Å", "spin_on_each_atom": {"HSE06": 0.023, "DD-PBE0": 0.023, "r²SCAN": 0.024, "PBEsol": 0.023}, "spin_in_its_sphere_in_HSE06": {"s": 0.002, "p": 0.015}, "isotropic_a_MHz": {"HSE06": -19.3, "DD-PBE0": -19.4, "r²SCAN": -20.3, "PBEsol": -19.7}, "core's_part_of_a_in_HSE06_MHz": 2.36, "axial_b_MHz": {"HSE06": -3.36, "DD-PBE0": -3.4, "r²SCAN": -3.73, "PBEsol": -3.17}, "principal_values_in_HSE06_MHz": [-26.1, -16.0, -16.0], "axis_of_b_in_HSE06": "0.72 0.01 0.70", "quadrupole_coupling_eQVzz/h_MHz": {"HSE06": -0.46, "DD-PBE0": -0.46, "r²SCAN": -0.5, "PBEsol": -0.49}, "η_in_HSE06": 0.85}, {"nucleus": "¹⁷O", "count": 1, "place_Å": "1.81 1.82 -1.28", "from_the_nearest_atom_with_the_most_spin_Å": 3.69, "neighbours": "6 Mg at 2.07 to 2.15 Å", "spin_on_each_atom": {"HSE06": 0.019, "DD-PBE0": 0.019, "r²SCAN": 0.02, "PBEsol": 0.02}, "spin_in_its_sphere_in_HSE06": {"s": 0.002, "p": 0.013}, "isotropic_a_MHz": {"HSE06": -18.5, "DD-PBE0": -18.4, "r²SCAN": -19.3, "PBEsol": -19.7}, "core's_part_of_a_in_HSE06_MHz": 1.96, "axial_b_MHz": {"HSE06": -2.88, "DD-PBE0": -2.91, "r²SCAN": -3.2, "PBEsol": -2.7}, "principal_values_in_HSE06_MHz": [-24.3, -15.6, -15.6], "axis_of_b_in_HSE06": "0.71 0.71 0.04", "quadrupole_coupling_eQVzz/h_MHz": {"HSE06": -0.55, "DD-PBE0": -0.54, "r²SCAN": -0.57, "PBEsol": -0.56}, "η_in_HSE06": 0.11}, {"nucleus": "¹⁷O", "count": 2, "place_Å": "1.81 -2.32 -1.28", "from_the_nearest_atom_with_the_most_spin_Å": 3.67, "neighbours": "6 Mg at 2.06 to 2.17 Å", "spin_on_each_atom": {"HSE06": 0.019, "DD-PBE0": 0.019, "r²SCAN": 0.02, "PBEsol": 0.019}, "spin_in_its_sphere_in_HSE06": {"s": 0.002, "p": 0.013}, "isotropic_a_MHz": {"HSE06": -16.7, "DD-PBE0": -16.7, "r²SCAN": -17.3, "PBEsol": -17.6}, "core's_part_of_a_in_HSE06_MHz": 1.94, "axial_b_MHz": {"HSE06": -2.82, "DD-PBE0": -2.86, "r²SCAN": -3.16, "PBEsol": -2.61}, "principal_values_in_HSE06_MHz": [-22.4, -13.9, -13.9], "axis_of_b_in_HSE06": "0.71 -0.71 0.05", "quadrupole_coupling_eQVzz/h_MHz": {"HSE06": -0.64, "DD-PBE0": -0.64, "r²SCAN": -0.67, "PBEsol": -0.65}, "η_in_HSE06": 0.34}, {"nucleus": "²⁵Mg", "count": 1, "role": "the one with the most spin in HSE06", "place_Å": "-0.27 -0.27 -3.50", "neighbours": "5 O at 2.03 to 2.10 Å", "spin_on_each_atom": {"HSE06": 0.159, "DD-PBE0": 0.16, "r²SCAN": 0.157, "PBEsol": 0.15}, "spin_in_its_sphere_in_HSE06": {"s": 0.008, "p": 0.01, "d": 0.004}, "isotropic_a_MHz": {"HSE06": -18.3, "DD-PBE0": -18.1, "r²SCAN": -17.5, "PBEsol": -19.3}, "axial_b_MHz": {"HSE06": -1.9, "DD-PBE0": -1.92, "r²SCAN": -2.01, "PBEsol": -1.73}, "principal_values_in_HSE06_MHz": [-22.1, -16.4, -16.4], "axis_of_b_in_HSE06": "0.02 0.02 1.00", "quadrupole_coupling_eQVzz/h_MHz": {"HSE06": 4.45, "DD-PBE0": 4.42, "r²SCAN": 3.96, "PBEsol": 4.46}, "η_in_HSE06": 0.02}, {"nucleus": "²⁵Mg", "count": 2, "place_Å": "1.88 -0.26 -1.35", "from_the_nearest_atom_with_the_most_spin_Å": 3.05, "neighbours": "5 O at 2.03 to 2.21 Å", "spin_on_each_atom": {"HSE06": 0.146, "DD-PBE0": 0.148, "r²SCAN": 0.145, "PBEsol": 0.14}, "spin_in_its_sphere_in_HSE06": {"s": 0.007, "p": 0.009, "d": 0.004}, "isotropic_a_MHz": {"HSE06": -17.6, "DD-PBE0": -17.2, "r²SCAN": -17.0, "PBEsol": -19.3}, "axial_b_MHz": {"HSE06": -1.67, "DD-PBE0": -1.69, "r²SCAN": -1.77, "PBEsol": -1.55}, "principal_values_in_HSE06_MHz": [-20.9, -15.9, -15.9], "axis_of_b_in_HSE06": "1.00 -0.02 0.01", "quadrupole_coupling_eQVzz/h_MHz": {"HSE06": -6.58, "DD-PBE0": -6.55, "r²SCAN": -6.43, "PBEsol": -6.29}, "η_in_HSE06": 0.33}, {"nucleus": "¹⁷O", "count": 1, "place_Å": "-2.35 -2.35 -1.31", "from_the_nearest_atom_with_the_most_spin_Å": 3.67, "neighbours": "6 Mg at 2.08 to 2.13 Å", "spin_on_each_atom": {"HSE06": 0.017, "DD-PBE0": 0.017, "r²SCAN": 0.018, "PBEsol": 0.017}, "spin_in_its_sphere_in_HSE06": {"s": 0.002, "p": 0.012}, "isotropic_a_MHz": {"HSE06": -14.6, "DD-PBE0": -14.6, "r²SCAN": -15.2, "PBEsol": -15.4}, "core's_part_of_a_in_HSE06_MHz": 1.79, "axial_b_MHz": {"HSE06": -2.6, "DD-PBE0": -2.63, "r²SCAN": -2.93, "PBEsol": -2.4}, "principal_values_in_HSE06_MHz": [-19.8, -12.0, -12.0], "axis_of_b_in_HSE06": "0.71 0.71 -0.03", "quadrupole_coupling_eQVzz/h_MHz": {"HSE06": -0.6, "DD-PBE0": -0.59, "r²SCAN": -0.64, "PBEsol": -0.6}, "η_in_HSE06": 0.78}], "agreement_between_methods": {"about": "Each is against HSE06. The overlap is 1 − Σ|s − s′|/Σ(|s| + |s′|) over all atoms, and is 1 where their spins are the same. The counts and the mean are over the shells above that have a principal value of 5 MHz or more in HSE06, and the mean is of the changes' sizes, in the principal value whose axis lies nearest to that of HSE06's largest.", "DD-PBE0": {"overlap_of_the_atoms'_spins": 0.99, "shells_with_the_same_sign_of_a": "7 of 7", "same_strongest_shell": true, "mean_change_in_the_largest_principal_value_percent": 1}, "r²SCAN": {"overlap_of_the_atoms'_spins": 0.98, "shells_with_the_same_sign_of_a": "7 of 7", "same_strongest_shell": true, "mean_change_in_the_largest_principal_value_percent": 5}, "PBEsol": {"overlap_of_the_atoms'_spins": 0.97, "shells_with_the_same_sign_of_a": "7 of 7", "same_strongest_shell": true, "mean_change_in_the_largest_principal_value_percent": 2}}, "host_crystal": {"space_group": "Fm-3m", "primitive_cell_Å": ["2.1019 -2.1019 0.0000", "-2.1019 0.0000 -2.1019", "2.1019 2.1019 0.0000"], "supercell_matrix": [[1, 4, 5], [-1, -2, 3], [3, -2, -1]], "nearest_image_Å": 12.6}, "run_times": ["a rough start in PBEsol or PBEsol+U, an HSE06 relaxation, and the couplings in HSE06 and then in the three other methods, in VASP (159 atoms): 3,588 s on 16 vCPUs (AMD EPYC)."]}